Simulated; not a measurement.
{"series": "Core levels after adsorption of TiBr4 on hydroxylated SiO₂", "what_changes": "its form and face", "about": "These values are gathered from the members' own records, and the series may have further members that aren't given here. A pair of members is compared in the methods that have both. The methods disagree on it if two put it in opposite orders, each by more than any stated margin, and it's otherwise too close to tell if one is within that margin. Signs are counted likewise. A percentage is null where the mean size is within the margin. Agreement between methods doesn't show that they're right.", "quantities": [{"quantity": "Ti 2p3/2 binding energy from the clean face's vacuum level, in eV", "methods_and_checks": ["Plane-wave PAW DFT in VASP 6.6.1, as the difference of total energies with and without a core hole, corrected on a surface for the hole's periodic images. Each functional takes the same structure, which r²SCAN+rVV10 in our DFT code relaxed, mostly from a learned potential's proposal. Each element's binding energies are tied to one measured line, so the functionals' agreement on their size shows little, and it's their changes between members that test them. The runs have a frozen core, and on our test molecules r²SCAN's 2p shifts of Al, Si, P and S were on average 6 to 7% larger than all-electron PySCF's, by up to 0.6 eV, and some metals' were off by as large a share or more. A small shift whose initial- and final-state parts nearly cancel can be off by a larger one. A member with unlike atoms of an element gives the sort that its note names. Unless the quantity names an element, that atom can be of another element from one member to the next, as the one that binds comes first. Outside metals each face has its own zero, its vacuum level, so a change of binding energy between faces includes that of their potentials, and spectra wouldn't show it as it stands. Members can differ in their site and coverage, and their own records have the known errors."], "members": [{"member": "α-cristobalite SiO₂(101) with 4.9 single silanols per nm²", "note": "2p3/2 of Ti in TiBr4, bonded to 4 Br, and to O of the surface; its sort is unchecked against measurements", "r²SCAN": 463.54, "HSE06": 463.52, "PBEsol": 463.11}, {"member": "amorphous SiO₂ with 4.1 OH per nm²", "note": "2p3/2 of Ti in TiBr4 (which has no bond to the surface), bonded to 4 Br; its sort is unchecked against measurements", "r²SCAN": 463.5, "HSE06": 463.48, "PBEsol": 463.05}], "agreement": {"margin": 0.1, "all methods": {"on_each_member's_sign": {"agree": 2, "disagree": 0}, "on_each_pair's_order": {"agree": 0, "disagree": 0, "too_close_to_tell": 1}}, "HSE06 against r²SCAN": {"on_each_member's_sign": {"agree": 2, "disagree": 0}, "on_each_pair's_order": {"agree": 0, "disagree": 0, "too_close_to_tell": 1}, "mean_difference": -0.02, "mean_absolute_difference_as_percent_of_the_mean_size": 0.0, "mean_absolute_difference_in_changes_between_members_as_percent_of_their_mean_size": null}, "PBEsol against r²SCAN": {"on_each_member's_sign": {"agree": 2, "disagree": 0}, "on_each_pair's_order": {"agree": 0, "disagree": 0, "too_close_to_tell": 1}, "mean_difference": -0.44, "mean_absolute_difference_as_percent_of_the_mean_size": 0.1, "mean_absolute_difference_in_changes_between_members_as_percent_of_their_mean_size": null}}}, {"quantity": "shift from free TiBr4's Ti bonded to 4 Br, in eV", "methods_and_checks": ["Plane-wave PAW DFT in VASP 6.6.1, as the difference of total energies with and without a core hole, corrected on a surface for the hole's periodic images. Each functional takes the same structure, which r²SCAN+rVV10 in our DFT code relaxed, mostly from a learned potential's proposal. Each element's binding energies are tied to one measured line, so the functionals' agreement on their size shows little, and it's their changes between members that test them. The runs have a frozen core, and on our test molecules r²SCAN's 2p shifts of Al, Si, P and S were on average 6 to 7% larger than all-electron PySCF's, by up to 0.6 eV, and some metals' were off by as large a share or more. A small shift whose initial- and final-state parts nearly cancel can be off by a larger one. A member with unlike atoms of an element gives the sort that its note names. Unless the quantity names an element, that atom can be of another element from one member to the next, as the one that binds comes first. Outside metals each face has its own zero, its vacuum level, so a change of binding energy between faces includes that of their potentials, and spectra wouldn't show it as it stands. Members can differ in their site and coverage, and their own records have the known errors."], "members": [{"member": "α-cristobalite SiO₂(101) with 4.9 single silanols per nm²", "note": "2p3/2 of Ti in TiBr4, bonded to 4 Br, and to O of the surface; counted from free TiBr4's Ti bonded to 4 Br; its sort is unchecked against measurements", "r²SCAN": -0.61, "HSE06": -0.57, "PBEsol": -0.65}, {"member": "amorphous SiO₂ with 4.1 OH per nm²", "note": "2p3/2 of Ti in TiBr4 (which has no bond to the surface), bonded to 4 Br; counted from free TiBr4's Ti bonded to 4 Br; its sort is unchecked against measurements", "r²SCAN": -0.64, "HSE06": -0.61, "PBEsol": -0.7}], "agreement": {"margin": 0.1, "all methods": {"on_each_member's_sign": {"agree": 2, "disagree": 0}, "on_each_pair's_order": {"agree": 0, "disagree": 0, "too_close_to_tell": 1}}, "HSE06 against r²SCAN": {"on_each_member's_sign": {"agree": 2, "disagree": 0}, "on_each_pair's_order": {"agree": 0, "disagree": 0, "too_close_to_tell": 1}, "mean_difference": 0.035, "mean_absolute_difference_as_percent_of_the_mean_size": 5.6, "mean_absolute_difference_in_changes_between_members_as_percent_of_their_mean_size": null}, "PBEsol against r²SCAN": {"on_each_member's_sign": {"agree": 2, "disagree": 0}, "on_each_pair's_order": {"agree": 0, "disagree": 0, "too_close_to_tell": 1}, "mean_difference": -0.05, "mean_absolute_difference_as_percent_of_the_mean_size": 8.0, "mean_absolute_difference_in_changes_between_members_as_percent_of_their_mean_size": null}}}, {"quantity": "Br 3d5/2 binding energy from the clean face's vacuum level, in eV", "methods_and_checks": ["Plane-wave PAW DFT in VASP 6.6.1, as the difference of total energies with and without a core hole, corrected on a surface for the hole's periodic images. Each functional takes the same structure, which r²SCAN+rVV10 in our DFT code relaxed, mostly from a learned potential's proposal. Each element's binding energies are tied to one measured line, so the functionals' agreement on their size shows little, and it's their changes between members that test them. The runs have a frozen core, and on our test molecules r²SCAN's 2p shifts of Al, Si, P and S were on average 6 to 7% larger than all-electron PySCF's, by up to 0.6 eV, and some metals' were off by as large a share or more. A small shift whose initial- and final-state parts nearly cancel can be off by a larger one. A member with unlike atoms of an element gives the sort that its note names. Unless the quantity names an element, that atom can be of another element from one member to the next, as the one that binds comes first. Outside metals each face has its own zero, its vacuum level, so a change of binding energy between faces includes that of their potentials, and spectra wouldn't show it as it stands. Members can differ in their site and coverage, and their own records have the known errors."], "members": [{"member": "α-cristobalite SiO₂(101) with 4.9 single silanols per nm²", "note": "3d5/2 of Br in TiBr4, bonded to Ti; its sort is unchecked against measurements", "r²SCAN": 74.92, "HSE06": 74.95, "PBEsol": 74.91}, {"member": "amorphous SiO₂ with 4.1 OH per nm²", "note": "3d5/2 of Br in TiBr4 (which has no bond to the surface), bonded to Ti; its sort is unchecked against measurements", "r²SCAN": 75.31, "HSE06": 75.33, "PBEsol": 75.26}], "agreement": {"margin": 0.1, "all methods": {"on_each_member's_sign": {"agree": 2, "disagree": 0}, "on_each_pair's_order": {"agree": 1, "disagree": 0}}, "HSE06 against r²SCAN": {"on_each_member's_sign": {"agree": 2, "disagree": 0}, "on_each_pair's_order": {"agree": 1, "disagree": 0}, "mean_difference": 0.025, "mean_absolute_difference_as_percent_of_the_mean_size": 0.0, "mean_absolute_difference_in_changes_between_members_as_percent_of_their_mean_size": 2.6}, "PBEsol against r²SCAN": {"on_each_member's_sign": {"agree": 2, "disagree": 0}, "on_each_pair's_order": {"agree": 1, "disagree": 0}, "mean_difference": -0.03, "mean_absolute_difference_as_percent_of_the_mean_size": 0.0, "mean_absolute_difference_in_changes_between_members_as_percent_of_their_mean_size": 10.3}}}, {"quantity": "shift from free TiBr4's Br bonded to Ti, in eV", "methods_and_checks": ["Plane-wave PAW DFT in VASP 6.6.1, as the difference of total energies with and without a core hole, corrected on a surface for the hole's periodic images. Each functional takes the same structure, which r²SCAN+rVV10 in our DFT code relaxed, mostly from a learned potential's proposal. Each element's binding energies are tied to one measured line, so the functionals' agreement on their size shows little, and it's their changes between members that test them. The runs have a frozen core, and on our test molecules r²SCAN's 2p shifts of Al, Si, P and S were on average 6 to 7% larger than all-electron PySCF's, by up to 0.6 eV, and some metals' were off by as large a share or more. A small shift whose initial- and final-state parts nearly cancel can be off by a larger one. A member with unlike atoms of an element gives the sort that its note names. Unless the quantity names an element, that atom can be of another element from one member to the next, as the one that binds comes first. Outside metals each face has its own zero, its vacuum level, so a change of binding energy between faces includes that of their potentials, and spectra wouldn't show it as it stands. Members can differ in their site and coverage, and their own records have the known errors."], "members": [{"member": "α-cristobalite SiO₂(101) with 4.9 single silanols per nm²", "note": "3d5/2 of Br in TiBr4, bonded to Ti; counted from free TiBr4's Br bonded to Ti; its sort is unchecked against measurements", "r²SCAN": -1.12, "HSE06": -1.13, "PBEsol": -1.14}, {"member": "amorphous SiO₂ with 4.1 OH per nm²", "note": "3d5/2 of Br in TiBr4 (which has no bond to the surface), bonded to Ti; counted from free TiBr4's Br bonded to Ti; its sort is unchecked against measurements", "r²SCAN": -0.74, "HSE06": -0.75, "PBEsol": -0.79}], "agreement": {"margin": 0.1, "all methods": {"on_each_member's_sign": {"agree": 2, "disagree": 0}, "on_each_pair's_order": {"agree": 1, "disagree": 0}}, "HSE06 against r²SCAN": {"on_each_member's_sign": {"agree": 2, "disagree": 0}, "on_each_pair's_order": {"agree": 1, "disagree": 0}, "mean_difference": -0.01, "mean_absolute_difference_as_percent_of_the_mean_size": 1.1, "mean_absolute_difference_in_changes_between_members_as_percent_of_their_mean_size": 0.0}, "PBEsol against r²SCAN": {"on_each_member's_sign": {"agree": 2, "disagree": 0}, "on_each_pair's_order": {"agree": 1, "disagree": 0}, "mean_difference": -0.035, "mean_absolute_difference_as_percent_of_the_mean_size": 3.8, "mean_absolute_difference_in_changes_between_members_as_percent_of_their_mean_size": 7.9}}}]}